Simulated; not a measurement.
{"conductor": "TiN (rock salt)", "boundary": "Σ9 (771)/(-5-57)[1-10] asymmetric tilt boundary", "disorientation_deg": 38.9, "series": ["The resistance of grain boundaries in TiN (rock salt): the misorientation of the (114) twin, on other planes through [1-10]", "The resistance of the Σ9 (771)/(-5-57)[1-10] asymmetric tilt boundary in cubic conductors"], "method": "Landauer transmission at zero bias between two semi-infinite perfect crystals, from plane-wave PAW DFT in our DFT code, in r²SCAN, PBEsol and LAK (the meta-GGA of Lebeda, Aschebrock and Kümmel), all on one structure. The junction's potential comes from a slab of 227 atoms, with about 15 Å or more of each crystal, k-points that span 57 Å or more, Fermi–Dirac occupations at 300 K and no search for lower electronic states. Each crystal's potential comes from a bulk run of its own. The plane waves fade out smoothly around 510 eV in r²SCAN, 480 eV in PBEsol and 570 eV in LAK. The conductance per area, G, is averaged over the electrons' energies at 300 K, with the atoms at rest, and is summed over 421 inequivalent k-points in r²SCAN, on a fixed mesh of 40×40. With G₁ and G₂ the perfect crystals' ballistic conductances, the specific resistance is 1/G − (1/G₁ + 1/G₂)/2, a formula that takes the arriving electrons' directions to be randomised. 1 fΩ m² is 10⁻¹⁵ Ω m². In r²SCAN, PBEsol and LAK we left out the program's second self-consistent run, at 300 K and on refined k-points.", "structure_found_by": "The clean boundary is flat, ordered and at 0 K. 3,183 trials on interatomic potentials, ranked by the learned potential PET-MAD, proposed its forms, at the crystal's own composition. r²SCAN relaxed the best in a periodic bicrystal, whose boundaries are about 13 Å apart, and this is the lowest that ended soundly, or the simplest that ties with it. It was then set between two perfect crystals at r²SCAN's lattice, which were held at the offset of that bicrystal's grains, and r²SCAN relaxed the 19 Å between them again, in a slab with about 7 Å or more of each.", "tests": "On 15 ordered grain boundaries in 11 conductors, 25 Å of each crystal in the slab changed the resistance by at most 0.5%. Relaxing a region about 10 Å thicker around each of those boundaries changed its resistance by at most 2%. As a second code, SIESTA with TBtrans repeated 200 of our smaller ordered boundaries in PBEsol, on the same structures and by the same formula. Of those, 95 had a guest, and 183 were drawn at random. It gave no result on 2 more. Our DFT code's whole resistance differed from SIESTA's by a median 1.3%, and by at most 20%.", "lab_check": "We found no usable measurement of the resistance of a boundary or fault in such a compound. On elemental metals' clean boundaries this method missed its lab check, as in earlier studies, since real polycrystals resisted up to several times as much.", "doubts": ["Some of these results are doubtful; see the notes after them."], "results": {"r²SCAN": {"specific_resistance_fOhm_m2": 1.4, "conductance_per_fOhm_m2": 0.4601, "perfect_crystal's_ballistic_conductance_per_fOhm_m2": {"lower grain": 1.27, "upper grain": 1.31}, "percent_of_channels_reflected": {"lower grain": 63.6, "upper grain": 64.9}, "percent_that_must_reflect_for_want_of_a_channel_at_the_same_wavevector_of_this_cell": {"lower grain": 5.0, "upper grain": 8.0}, "change_in_the_resistance_on_every_other_k_point_percent": 0.5}, "PBEsol": {"specific_resistance_fOhm_m2": 1.37, "conductance_per_fOhm_m2": 0.4646, "perfect_crystal's_ballistic_conductance_per_fOhm_m2": {"lower grain": 1.26, "upper grain": 1.31}, "percent_of_channels_reflected": {"lower grain": 63.2, "upper grain": 64.5}, "percent_that_must_reflect_for_want_of_a_channel_at_the_same_wavevector_of_this_cell": {"lower grain": 5.0, "upper grain": 8.0}, "change_in_the_resistance_on_every_other_k_point_percent": 0.4}, "LAK": {"specific_resistance_fOhm_m2": 1.41, "conductance_per_fOhm_m2": 0.4573, "perfect_crystal's_ballistic_conductance_per_fOhm_m2": {"lower grain": 1.27, "upper grain": 1.31}, "percent_of_channels_reflected": {"lower grain": 63.9, "upper grain": 65.2}, "percent_that_must_reflect_for_want_of_a_channel_at_the_same_wavevector_of_this_cell": {"lower grain": 5.0, "upper grain": 8.0}, "change_in_the_resistance_on_every_other_k_point_percent": 0.6}}, "range_across_methods_as_percent_of_their_mean": 2.6, "resistivity_that_one_such_boundary_across_a_line_every_10_nm_would_add_uOhm_cm": {"r²SCAN": 14.0, "PBEsol": 13.7, "LAK": 14.1}, "copper_calculated_likewise": {"boundary": "Σ5 (210)[001] symmetric tilt boundary", "specific_resistance_fOhm_m2": {"r²SCAN": 0.142, "PBEsol": 0.14, "LAK": 0.146}, "this_boundary's_over_that": {"r²SCAN": 9.9, "PBEsol": 9.8, "LAK": 9.7}}, "the_boundary": {"about": "In r²SCAN, for the clean boundary in the periodic bicrystal. A bond joins unlike atoms within 2.64 Å. An atom is disturbed if its neighbours lie, as a root mean square, over a tenth of the shortest bond from their places in either grain.", "lattice_constants_A": [4.232, 4.232, 4.232], "energy_J_m2": 2.684, "excess_volume_A3_per_A2": 0.85, "repeat's_area_A2": 44.6, "the_boundary's_plane_is": "no mirror or glide plane", "disturbed_atoms_per_nm2": 62.8, "net_bonds_missing_per_nm2": 22.4, "shortest_distances_A": {"bicrystal": {"N–N": 2.72, "N–Ti": 1.89, "Ti–Ti": 2.75}, "bulk": {"N–N": 2.99, "N–Ti": 2.12, "Ti–Ti": 2.99}}}, "its_electrons": {"method": "r²SCAN", "percent_reflected_at_0.15_eV_below_the_Fermi_level_at_it_and_0.15_eV_above": [66, 64, 64], "least_and_most_Bader_charge_e": {"between_the_crystals": {"Ti": [1.49, 1.93], "N": [-1.9, -1.59]}, "in_the_lower_crystal": {"N": -1.83, "Ti": 1.83}}}, "structure": {"repeat_in_the_plane_A": [[2.9926, 0.0, 0.0], [-1.4963, 14.888, 0.0]], "lower_crystal": {"fills_the_heights_below_A": 3.071, "vectors_A": [[-2.9926, 0.0, 0.0], [-1.4963, -14.888, 0.0], [0.0, -4.2108, 0.4254]], "atoms_A": [["Ti", 0.0, 14.888, 6.154], ["N", 0.0, 13.083, 9.344]]}, "atoms_between_A": [["Ti", 0.0, 14.59, 3.204], ["N", 0.0, 12.479, 3.391], ["Ti", 0.0, 10.37, 3.605], ["N", 0.0, 8.269, 3.811], ["Ti", 0.0, 6.17, 4.008], ["N", 0.0, 4.063, 4.225], ["Ti", 0.0, 1.954, 4.42], ["N", 1.496, 14.735, 4.664], ["Ti", 1.496, 12.621, 4.871], ["N", 1.496, 10.523, 5.091], ["Ti", 1.496, 8.42, 5.311], ["N", 1.496, 6.314, 5.512], ["Ti", 1.496, 4.21, 5.697], ["N", 1.496, 2.109, 5.937], ["Ti", 1.496, 0.005, 6.134], ["N", 0.0, 12.782, 6.372], ["Ti", 0.0, 10.671, 6.572], ["N", 0.0, 8.564, 6.802], ["Ti", 0.0, 6.449, 7.009], ["N", 0.0, 4.364, 7.187], ["Ti", 0.0, 2.28, 7.448], ["N", 0.0, 0.165, 7.625], ["Ti", 1.496, 12.937, 7.866], ["N", 1.496, 10.819, 8.072], ["Ti", 1.496, 8.683, 8.289], ["N", 1.496, 6.613, 8.522], ["Ti", 1.496, 4.549, 8.694], ["N", 1.496, 2.447, 8.926], ["Ti", 1.496, 0.319, 9.114], ["N", 0.0, 13.093, 9.353], ["Ti", 0.0, 10.986, 9.579], ["N", 0.0, 8.852, 9.75], ["N", 0.0, 4.646, 10.102], ["Ti", 0.0, 6.648, 10.085], ["Ti", 0.0, 2.715, 10.329], ["N", 0.0, 0.456, 10.584], ["Ti", 1.496, 13.238, 10.733], ["N", 1.496, 11.164, 11.061], ["Ti", 1.496, 9.071, 11.219], ["N", 1.496, 6.939, 11.503], ["Ti", 1.496, 0.946, 11.928], ["Ti", 0.0, 11.125, 12.563], ["N", 0.0, 2.24, 12.639], ["N", 0.0, 9.143, 12.683], ["Ti", 0.0, 7.249, 12.889], ["N", 0.0, 14.542, 13.307], ["N", 1.496, 11.943, 13.712], ["Ti", 1.496, 3.186, 13.841], ["Ti", 0.0, 0.687, 14.285], ["N", 1.496, 7.096, 14.4], ["Ti", 0.0, 13.103, 14.651], ["N", 0.0, 4.329, 14.74], ["Ti", 1.496, 10.614, 15.262], ["N", 1.496, 1.827, 15.285], ["Ti", 0.0, 7.923, 15.565], ["Ti", 1.496, 5.366, 15.759], ["N", 1.496, 14.125, 15.772], ["N", 0.0, 11.588, 16.209], ["Ti", 0.0, 2.885, 16.371], ["N", 1.496, 9.032, 16.572], ["Ti", 1.496, 0.34, 16.784], ["N", 0.0, 6.475, 16.919], ["Ti", 1.496, 12.644, 17.254], ["N", 1.496, 3.945, 17.372], ["Ti", 0.0, 10.06, 17.672], ["N", 0.0, 1.373, 17.856], ["Ti", 1.496, 7.552, 18.038], ["N", 0.0, 13.716, 18.292], ["Ti", 0.0, 4.997, 18.422], ["N", 1.496, 11.139, 18.736], ["Ti", 1.496, 2.433, 18.898], ["N", 0.0, 8.562, 19.137], ["Ti", 1.496, 14.762, 19.357], ["N", 1.496, 6.022, 19.524], ["Ti", 0.0, 12.199, 19.793], ["N", 0.0, 3.49, 19.953], ["Ti", 1.496, 9.624, 20.197], ["N", 1.496, 0.934, 20.398], ["Ti", 0.0, 7.056, 20.604], ["N", 1.496, 13.252, 20.833], ["Ti", 1.496, 4.524, 21.037], ["N", 0.0, 10.685, 21.255], ["Ti", 0.0, 1.977, 21.477], ["N", 1.496, 8.125, 21.673], ["Ti", 0.0, 14.306, 21.891]], "upper_crystal": {"fills_the_heights_above_A": 21.996, "vectors_A": [[2.9926, 0.0, 0.0], [1.4963, 14.888, 0.0], [-1.4963, -2.5565, 0.4254]], "atoms_A": [["Ti", 0.0, 17.309, 18.912], ["N", 0.0, 13.7, 18.274]]}}, "notes_on_the_results": {"doubts": ["Few or none of the search's random starts led straight to this form, so a lower one may well exist.", "In the transmission's longer slab r²SCAN leaves a force of 0.27 eV/Å on a relaxed atom."]}, "run_times": ["r²SCAN relaxation between two leads, in our DFT code (151 atoms): 16 s on one H100.", "r²SCAN transmission in our DFT code (227 atoms): 180 s on one H100.", "PBEsol transmission in our DFT code (227 atoms): 189 s on one H100.", "LAK transmission in our DFT code (227 atoms): 206 s on one H100."]}